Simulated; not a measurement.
{"formula": "Co2Al5", "space_group": "P6_3/mmc", "property": "relaxed structure and ground state", "method": {"name": "PBE+D3", "program": "dft", "in_general": "The crystal is relaxed with density functional theory in a plane-wave PAW code, using PBE+D3, with spin. That is PBE, a GGA functional, with the D3(BJ) correction for dispersion forces. DFT starts from a learned potential's guess (PET-MAD or PET-OMat) where that lies near the starting structure, and from the starting structure too where the guess goes far. A few collinear magnetic orders are tried wherever a moment survives, and the relaxation keeps the starting symmetry unless such an order lowers it. All this is at 0 K, for perfectly ordered crystals, without zero-point energy, spin–orbit coupling or a Hubbard U."}, "values": {"volume_Å3_per_atom": 13.34, "density_g_per_cm3": 4.5, "formation_energy_eV_per_atom": -0.473, "band_gap_eV": 0.0, "magnetic_order": "none"}, "structure": {"cell": {"a": 7.582, "c": 7.502}, "sites": [["Co", "2c", "1/3", "2/3", 0.25], ["Co", "6h", 0.8732, 0.7464, 0.25], ["Al", "2a", 0, 0, 0], ["Al", "6h", 0.5328, 0.0656, 0.25], ["Al", "12k", 0.1948, 0.3896, 0.0592]], "relaxed_in": "PBE+D3", "starting_structure": "a measured one from the Crystallography Open Database", "before_relaxation": {"space_group": "P6_3/mmc", "cell": {"a": 7.656, "c": 7.539}, "sites": [["Co", "2c", "1/3", "2/3", 0.25], ["Co", "6h", 0.872, 0.744, 0.25], ["Al", "2a", 0, 0, 0], ["Al", "6h", 0.533, 0.066, 0.25], ["Al", "12k", 0.196, 0.392, 0.061]]}}, "measured": ["Measured at an unlisted temperature: a = 7.656 Å and c = 7.539 Å (Bradley and Cheng, Zeitschrift für Kristallographie, 1938; COD 1010445). Cells that old were often given in kX units, and so may be 0.2% too short. The relaxed volume is 2.4% smaller. In the measured cell, the relaxed fractional coordinates put every atom within 0.03 Å of its measured place."], "notes_on_the_results": {"notes": ["Relaxed Co₂Al₅: space group P6_3/mmc, 28 atoms in the primitive cell, 13.34 Å³ per atom, 4.50 g/cm³", "Neighbours: Co1 has 9 Al (6 at 2.32 and 3 at 2.62 Å). Co2 has 10 Al at 2.38 to 2.67 Å and 2 Co at 2.88 Å [icosahedron]. Al1 has 6 Co at 2.51 Å and 6 Al at 2.60 Å [icosahedron]. Al2 has 3 Co (2 at 2.38 and 1 at 2.62 Å) and 10 Al (4 at 2.73, 4 at 2.93 and 2 at 3.05 Å). Al3 has 4 Co (1 at 2.32, 1 at 2.49 and 2 at 2.67 Å) and 8 Al at 2.60 to 2.93 Å.", "Formation energy: −0.473 eV per atom, from ferromagnetic hcp Co (space group P6_3/mmc) and fcc Al (space group Fm-3m).", "Magnetism: no moments. No lower state came from starting with parallel or opposed spins.", "Band gap (PBE+D3): none, so it is a metal. The density of states at the Fermi level, averaged over about 0.1 eV, is 0.13 per eV per atom."]}, "run_times": {"this_calculation": ["The learned potential PET-OMat, first guess at the structure, which DFT may not use (28 atoms): 12 s on 4 vCPUs (AMD EPYC).", "PBE+D3 single point, 6 runs (28 atoms): from 8 s (3×3×3 k-mesh, spin-polarised) to 27 s (5×5×5 k-mesh, spin-polarised, light settings) on 4 vCPUs (AMD EPYC), summing to 78 s.", "PBE+D3 single point, 5 runs: from 8 s (28 atoms, 5×5×5 k-mesh, spin-polarised, light settings) to 58 s (56 atoms, 90 k-points, spin-polarised, light settings) on 16 vCPUs, summing to 2.4 min.", "PBE+D3 relaxation (28 atoms, 5×5×5 k-mesh, 5 steps): 8 s on 16 vCPUs (AMD EPYC).", "PBE+D3 single point with band energies (28 atoms, 162 k-points, bands at 80 k-points): 21 s on 16 vCPUs (Intel Xeon).", "s-dftd3, D3 dispersion energies at several volumes (28 atoms): 1 s on 4 vCPUs (Intel Xeon).", "Together these used 52 vCPU-minutes."]}}